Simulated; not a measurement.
{"formula": "SrNi2Zn2", "space_group": "I4/mmm", "property": "electric field gradients and quadrupole couplings", "method": {"name": "r²SCAN", "program": "our DFT code", "known_error": "In our tests on 74 crystals, 83 quadrupole couplings of various elements lay typically 10% from the measured ones, and within 25% four times in five, though small ones can be far off."}, "notes": ["The gradients are for atoms at rest. Vzz is the tensor's principal value of largest size. A coupling is the size of eQVzz/h, for the isotope's tabulated quadrupole moment Q (Stone, IAEA, INDC(NDS)-0833, 2021).", "The gradient at Ni is less sure than the known error says. In our repeats of gradients over 0.3 × 10²¹ V/m² that passed our other checks, our DFT code's and VASP's sizes differed by over a quarter at 17 of 48 sites of Ni and 12 of 44 of Ir, against 4% of all others."], "caution": "Some of these results are doubtful; see the notes after them.", "structure": {"cell": {"a": 4.145, "c": 10.1}, "sites": [["Sr", "2a", 0, 0, 0], ["Ni", "4e", 0, 0, 0.3827], ["Zn", "4d", 0, 0.5, 0.25]], "relaxed_in": "r²SCAN", "starting_structure": "a calculated one from the Open Quantum Materials Database"}, "values": {"sites": {"Sr": {"Vzz_1e21_V_per_m2": 2.82, "asymmetry": 0.0, "isotope": "87Sr", "quadrupole_coupling_size_MHz": 20.8, "highest_NQR_line_MHz": 3.47}, "Ni": {"Vzz_1e21_V_per_m2": -0.66, "asymmetry": 0.0, "isotope": "61Ni", "quadrupole_coupling_size_MHz": 2.58, "highest_NQR_line_MHz": 1.29}, "Zn": {"Vzz_1e21_V_per_m2": 1.46, "asymmetry": 0.0, "Vzz_axis": "along c", "isotope": "67Zn", "quadrupole_coupling_size_MHz": 4.3, "highest_NQR_line_MHz": 1.29}}}, "ground_state": {"method": "r²SCAN", "program": "our DFT code", "energy_above_hull_meV_per_atom": 105, "magnetic_order": "none"}, "notes_on_the_results": {"notes": ["At Sr and Ni, a coarser mesh of k-points may change the gradient by up to a quarter, or by 0.04 × 10²¹ V/m² where it is small."]}, "run_times": {"this_property": ["Our DFT code, r²SCAN single point with electric field gradients, 2 runs (5 atoms): 13 s (2,025 k-points) and 59 s (4,608 k-points) on 4 vCPUs."]}}